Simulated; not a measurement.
{"formula": "ErPO4", "space_group": "I4_1/amd", "property": "relaxed structure and ground state", "method": {"name": "PBEsol", "program": "our DFT code", "in_general": "The crystal is relaxed with density functional theory in our DFT code, a plane-wave PAW code, using PBEsol, a GGA functional, with spin. DFT starts from a learned potential's guess (PET-MAD or PET-OMat) where that lies near the starting structure, and from the starting structure too where the guess goes far. A few collinear magnetic orders are tried wherever a moment survives, and the relaxation keeps the starting symmetry unless such an order lowers it. All this is at 0 K, for perfectly ordered crystals, without zero-point energy, spin–orbit coupling, a Hubbard U or long-range dispersion forces.", "caveats": ["Holding 4f in the core can leave false steps in formation energy against La and Lu, which keep it in the valence. We haven't measured them in PBEsol. A frozen 4f shell overstates the lanthanides' contraction. In our r²SCAN tests against measured cells, insulators' volumes were typically 2% too large with Pr or Nd and 1 to 2% too small with Dy to Tm, against 0.5% too large with Y, La or Lu.", "Our PAW files hold the 4f electrons of Er in the core, as those of a trivalent ion, so its 4f moments and levels are left out unless a method treats that shell by name."]}, "notes": ["Er is calculated as trivalent, with its 4f electrons held in the core, so their moment and levels are left out. Its PAW file is pslibrary's, regenerated by Quantum ESPRESSO 7.5's atomic code with an added f projector that was set by agreement with VASP.", "Holding 4f in the core can leave false steps in formation energy against La and Lu, which keep it in the valence. We haven't measured them in PBEsol. A frozen 4f shell overstates the lanthanides' contraction. In our r²SCAN tests against measured cells, insulators' volumes were typically 2% too large with Pr or Nd and 1 to 2% too small with Dy to Tm, against 0.5% too large with Y, La or Lu."], "values": {"volume_Å3_per_atom": 11.57, "density_g_per_cm3": 6.27, "formation_energy_eV_per_atom": -3.145, "band_gap_eV": 6.07, "least_direct_gap_eV": 6.07, "magnetic_order_without_4f_moments": "none"}, "structure": {"origin_choice": 2, "cell": {"a": 6.83, "c": 5.954}, "sites": [["Er", "4a", 0, 0.75, 0.125], ["P", "4b", 0, 0.25, 0.375], ["O", "16h", 0, 0.0734, 0.2121]], "relaxed_in": "PBEsol", "starting_structure": "a measured one from the Crystallography Open Database", "before_relaxation": {"space_group": "I4_1/amd", "origin_choice": 2, "cell": {"a": 6.851, "c": 5.997}, "sites": [["Er", "4a", 0, 0.75, 0.125], ["P", "4b", 0, 0.25, 0.375], ["O", "16h", 0, 0.0743, 0.216]]}}, "measured": ["Measured at an unlisted temperature: a = 6.851 Å and c = 5.997 Å (Ni et al., American Mineralogist 80, 21, 1995; COD 9001658). The relaxed volume is 1.3% smaller. In the measured cell, the relaxed fractional coordinates put every atom within 0.03 Å of its measured place."], "notes_on_the_results": {"notes": ["Relaxed ErPO₄: space group I4_1/amd, 12 atoms in the primitive cell, 11.57 Å³ per atom, 6.27 g/cm³", "Neighbours: Er has 8 O (4 at 2.27 and 4 at 2.34 Å) [distorted ErO₈ triangular dodecahedron]. P has 4 O at 1.55 Å. O has 1 P at 1.55 Å and 2 Er at 2.27 and 2.34 Å. The shortest Er–Er distance is 3.73 Å.", "Formation energy: −3.145 eV per atom, from hcp Er (space group P6_3/mmc), black P (space group Cmce; measured enthalpies usually start from red P or else from white P, which lies higher) and O₂ molecules.", "Magnetism: no moments survive from a start with parallel spins. Er's 4f moment is left out, since its 4f electrons are held in the core.", "Band gap (PBEsol): 6.07 eV, direct, at Γ."]}, "run_times": {"this_calculation": ["Our DFT code, PBEsol single point, 2 runs (12 atoms): 6 s (4×4×4 k-mesh, spin-polarised) and 6 s (256 k-points) on 4 vCPUs (Intel Xeon).", "Our DFT code, PBEsol relaxation (12 atoms, 4×4×4 k-mesh, 6 steps): 19 s on 4 vCPUs (Intel Xeon).", "Our DFT code, PBEsol single point with band energies, 2 runs (12 atoms, 4×4×4 k-mesh): 3 s (bands at 3 k-points) and 7 s (bands at 50 k-points) on 4 vCPUs (Intel Xeon).", "Together these used 2.7 vCPU-minutes."]}}